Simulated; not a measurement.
{"formula": "Eu2Ru2O7", "space_group": "Fd-3m", "property": "Bader charges", "method": {"name": "r²SCAN, with Bader's analysis of the density", "program": "our DFT code", "known_error": "In our tests on over 100 crystals, our DFT code's and VASP's mean charges of an element differed by 0.01 e in the median, and by about 0.3 e at most, in perchlorates, where our DFT code's match a calculation with all the electrons."}, "notes": ["Sites are numbered by element in the order of the structure's list, and are given only where an element's atoms differ by 0.05 e or more.", "A Bader charge is not an oxidation state: in a salt it's usually smaller, and in an alloy it also counts how the atoms share the space.", "Our own script averages the atoms' charges, and gives any maximum of the density on a bond between two like atoms of a non-metal or metalloid to those atoms.", "Electrons between the atoms, as in an electride, count as an atom's unless the density has a maximum there.", "The remaining notes are on the crystal's structure and ground state.", "r²SCAN can make the volume of a compound of divalent Eu 5% too small. It also binds trivalent Eu too weakly, by about 0.6 eV for each Eu atom beyond its usual error, in our test against measurement.", "r²SCAN can give a metal moments that are too large, or that the real one lacks, and can choose the wrong order."], "caution": "The crystal's structure or ground state is in some doubt; see the notes after the results.", "structure": {"origin_choice": 2, "cell": {"a": 10.291}, "sites": [["Eu", "16c", 0, 0, 0], ["Ru", "16d", 0.5, 0.5, 0.5], ["O", "8a", 0.125, 0.125, 0.125], ["O", "48f", 0.4211, 0.125, 0.125]], "relaxed_in": "r²SCAN", "starting_structure": "a calculated one from the Materials Project"}, "values": {"mean_charges_e": {"Eu": 2.01, "Ru": 1.95, "O": -1.13}, "charges_of_unlike_sites_e": {"O1": -1.34, "O2": -1.1}, "mean_basin_volumes_Å3": {"Eu": 14.9, "Ru": 10.8, "O": 12.1}}, "ground_state": {"method": "r²SCAN", "program": "our DFT code", "energy_above_hull_meV_per_atom": 0, "magnetic_order": "ferrimagnetic", "kind_of_order_is_decided_in_this_method": false}, "notes_on_the_results": {"notes": ["The remaining notes are on the crystal's structure and ground state.", "Its Eu has a moment of about 6 μB, which marks it as trivalent, or nearly so. The real trivalent ion has no moment in its ground state, since its orbital moment, which is left out here, cancels its spin. r²SCAN also puts its one empty majority-spin 4f level at or just above the Fermi level, which closes any real gap or makes it far too narrow.", "The magnetic order is undecided, since the states that were compared may fill their orbitals differently.", "In its magnetic order, a distortion strains the crystal by up to 0.2% and shifts atoms by up to 0.04 Å, which is averaged out in the structure that is given.", "r²SCAN puts europium's filled 4f states too high, which often closes a gap, and then makes its magnetic order unreliable. In that functional the crystal's electrons nearly fill whole bands, so the real one may well be a semiconductor.", "The ground state leaves out spin–orbit coupling, which is strong on Ru, and can change or remove the moments, and with them the order and any gap."]}, "run_times": {"this_property": ["Our DFT code, r²SCAN single point with Bader charges (22 atoms, 7×7×7 k-mesh, spin-polarised): 1.9 min on 16 vCPUs (AMD EPYC)."]}}